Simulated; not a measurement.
{"formula": "Li2PtI6", "space_group": "R-3", "property": "electric field gradients and quadrupole couplings", "method": {"name": "r²SCAN+rVV10", "program": "dft", "known_error": "In our tests on 74 crystals, 83 quadrupole couplings of various elements lay typically 10% from the measured ones, and within 25% four times in five, though small ones can be far off."}, "notes": ["The gradients are for atoms at rest. Vzz is the tensor's principal value of largest size. A coupling is the size of eQVzz/h, for the isotope's tabulated quadrupole moment Q (Stone, IAEA, INDC(NDS)-0833, 2021).", "Spin–orbit coupling is left out, which can move the gradients at and beside Pt and I. In our tests it moved some heavy elements' by next to nothing, and Bi's in Bi₂Se₃ by over half.", "The remaining notes are on the crystal's structure and ground state.", "In our tests on compounds of Rh, Ir, Pd, Pt or Au with oxygen or a halogen, the gap in r²SCAN+rVV10 was typically 30 to 50% narrower than HSE06's, which may itself be too wide.", "With spin–orbit coupling a gap in r²SCAN+rVV10 is usually too narrow, so it needn't be nearer the real one than the gap without."], "structure": {"cell": {"a": 7.084, "c": 19.697}, "sites": [["Li", "6c", 0, 0, 0.3303], ["Pt", "3a", 0, 0, 0], ["I", "18f", 0.0098, 0.313, 0.0802]], "relaxed_in": "r²SCAN+rVV10", "starting_structure": "a calculated one, made by putting other elements into a structure from the Materials Project or the Crystallography Open Database and relaxing it with the learned potential PET-OMat"}, "values": {"sites": {"Li": {"Vzz_1e21_V_per_m2": 0.008, "asymmetry": 0.0, "isotope": "7Li", "quadrupole_coupling_size_MHz": 0.0076, "highest_NQR_line_MHz": 0.0038}, "Pt": {"Vzz_1e21_V_per_m2": null}, "I": {"Vzz_1e21_V_per_m2": 77.5, "asymmetry": 0.07, "Vzz_axis": "towards a neighbouring Pt", "isotope": "127I", "quadrupole_coupling_size_MHz": 1289, "highest_NQR_line_MHz": 386}}}, "ground_state": {"method": "r²SCAN+rVV10", "program": "dft", "energy_above_hull_meV_per_atom": 0, "magnetic_order": "none"}, "notes_on_the_results": {"notes": ["In 10²¹ V/m², Vzz comes out as +0.75 (asymmetry 0.00) at Pt. That isn't given as a value, since it's what is left of large parts that cancel, on which our codes have disagreed.", "Among the atoms of I, Vzz lies along 3 different directions.", "By Löwdin's projections, I's p orbital along the axis of Vzz holds 1.43 electrons, and the two across it 1.93 each on average. These counts move charge from anions to cations, so they compare only between sites with like neighbours, and to about 0.03 electron. In our tests such counts followed large changes of a gradient, but not always those of about 10%."]}, "run_times": {"this_property": ["r²SCAN+rVV10 single point with electric field gradients (9 atoms, 162 k-points): 32 s on 4 vCPUs (Intel Xeon).", "r²SCAN+rVV10 single point (9 atoms, 162 k-points): 40 s on 4 vCPUs (Intel Xeon).", "Together these used 4.8 vCPU-minutes."]}}